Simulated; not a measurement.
{"formula": "ScRh3", "space_group": "Pm-3m", "property": "phonon-limited electrical resistivity", "method": {"name": "Harmonic phonons and their coupling to the electrons by linear response in r²SCAN, without spin–orbit coupling, and then the Boltzmann equation, whose result our own script scales to the converged plasma energy", "program": "dft", "known_error": "In our tests it gave 0.35 to 1.6 times the measured resistivities of 37 compounds, and typically 0.85 times."}, "notes": ["The mesh of phonons stands for a supercell 12 Å wide. The electrons' smearing of 0.4 eV, with which the phonons were calculated, can hide a weak charge-density wave. For the sums over the Fermi surface, the phonons and their coupling were interpolated onto a much denser mesh.", "The wire is a square one along an edge of the cubic cell, whose walls scatter every electron diffusely. Wires in other directions may differ: in our two tests on cubic metals, they gave up to 7% more in NiAl, and about twice as much in ReO₃.", "In our tests on 20 superconductors, λ in r²SCAN was typically 1.5 times the value inferred from experiment."], "caution": "Some of these results are doubtful; see the notes after them.", "values": {"resistivity_300K_microohm_cm": 14, "resistivity_rise_300K_percent_per_K": 0.36, "resistivity_77K_microohm_cm": 2.1, "resistivity_of_8nm_wire_along_best_of_three_axes_300K_microohm_cm": 25, "current_weighted_mean_free_path_300K_nm": 6.6, "drude_lifetime_300K_fs": 9.7, "electronic_thermal_conductivity_by_wiedemann_franz_300K_W_per_m_K": 52, "plasma_energy_eV": 6.0, "root_mean_square_fermi_speed_1e6_m_per_s": 0.46, "states_of_both_spins_at_fermi_level_per_eV_per_atom": 0.94, "electron_phonon_coupling_lambda": 0.44, "transport_electron_phonon_coupling": 0.49, "phonon_energy_below_which_half_of_the_transport_coupling_lies_meV": 18, "phonon_energy_below_which_half_of_the_resistivity_at_77K_lies_meV": 17}, "structure": {"cell": {"a": 3.896}, "sites": [["Sc", "1a", 0, 0, 0], ["Rh", "3c", 0, 0.5, 0.5]], "relaxed_in": "r²SCAN", "starting_structure": "a measured one from the Crystallography Open Database"}, "ground_state": {"method": "r²SCAN", "program": "dft", "energy_above_hull_meV_per_atom": 0, "magnetic_order": "none"}, "notes_on_the_results": {"notes": ["The density of states is averaged over much less than 0.1 eV, and a mean over that range differs from it.", "In μΩ cm, the resistivity is 1207 times the transport coupling, λ_tr, over the square of the plasma energy in eV, times 0.96 for how fully 300 K excites the phonons, and times 0.90 for the rest: the current favours the states that scatter least, and the bands change within kT of the Fermi level. The rise with temperature and the value at 77 K are by Ziman's formula, which at 77 K lay 10 to 80% above the full Boltzmann equation in our tests.", "The mean free path isn't scaled to the converged plasma energy, and its convergence with the mesh for the Fermi surface wasn't checked. With an eighth of the points on the mesh for the Fermi surface, the resistivity comes out within 1%, and the wire's differs by under 1%. The full mesh's density of states is within 3% of the converged one. The phonons' own mesh wasn't refined. The phonons were calculated directly at none of the wavevectors that would double the primitive cell, so an instability there could be missed."]}, "run_times": {"this_property": ["r²SCAN single point (4 atoms, 128 k-points): 4 s on 4 vCPUs (Intel Xeon).", "r²SCAN relaxation, 2 runs (4 atoms): 6 s (686 k-points, 3 steps) and 7 s (3,456 k-points, 2 steps) on 4 vCPUs.", "r²SCAN DFPT electron–phonon coupling with its ground state, Boltzmann resistivity and Eliashberg equations (4 atoms, 9×9×9 k-mesh, 3×3×3 q-mesh, 26×26×26 fine k- and q-mesh): 2.5 min on 16 vCPUs (AMD EPYC).", "Together these used 42 vCPU-minutes."]}}